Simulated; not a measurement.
{"formula": "GaN", "space_group": "P6_3mc", "property": "a dopant's or impurity's charge states, levels and formation energy", "of": {"defect": "Si on Ga's site"}, "series": ["Guests on Ga's site in GaN (P6_3mc)", "Si on Ga's site in different crystals"], "results": {"r²SCAN": {"method": {"name": "r²SCAN supercell at one k-point, searched from several starting structures in PBEsol, corrected for its size, and set against HSE06's band edges, with the energies of the states that are stable or nearly so from a larger supercell of 140 atoms", "program": "VASP 6.6.1 for the supercells and the alignment of the band edges, and our DFT code for the host's permittivities, gap in HSE06 and competing phases, with our own scripts for the search, the relaxations and the size correction", "known_error": "As it's run here, 16 levels of single donors were 0.12 eV from measured ones on average, or 39% of their mean depth. It gave no value for 4 more, which may be the harder ones. The tests of the method as it's run here weren't blind: the calculation, and our rules for which values count, were refined after results on those cases had been seen, though nothing was fitted to them. With earlier builds and no larger supercell, a blind test missed our pass mark on 20 donors, whose depths were 0.15 eV from measured ones on average (75% of the mean depth). Formation energies were checked only for 8 interstitial 3d metals in Si, and were 0.43 eV (16%) from measured ones on average, and mostly too low.", "formation_energies": "They are VASP's, all raised by 0.04 eV, which is our DFT code's difference from it on single points at a charge of +1, each with its own elements. That is because VASP's PAW files here are lighter."}, "values": {"host_band_gap_in_HSE06_eV": 3.21, "stable_charges": [1, 0], "further_charges_may_be_stable": true, "transition_levels": [{"charges": "+1/0", "rests_on": "a hydrogen-like model with r²SCAN's band mass", "above_valence_band_eV": 3.19, "below_conduction_band_eV": 0.03, "kind": "shallow donor"}], "formation_energy_with_fermi_level_at_valence_band_top_eV": {"+1": -2.11, "0": 1.08}, "formation_energy_with_fermi_level_in_mid_gap_eV": -0.5, "growth_for_these_energies": {"favours_the_defect": "most", "chemical_potentials_from_elements_at_0_K_eV": {"Si": -1.24, "Ga": 0.0}, "in_equilibrium_with": ["elemental Ga", "solid Si₃N₄ from the Materials Project"]}}, "bader_charges": {"method": "Bader's partition of r²SCAN's density in our DFT code, on VASP's structures and spins, in units of e. They are usually much smaller than formal charges.", "by_the_cell's_charge": {"+1": {"guest": 3.15, "atom_that_it_replaces": 1.67, "nearest_neighbours": [{"element": "N", "count": 4, "mean_charge": -1.91, "in_the_perfect_crystal": -1.67}]}}}, "second_code": {"method": "Our DFT code repeated the stable states in r²SCAN as single points on VASP's structures and spins, with its own PAW files and its own energies of the elements. It then searched each for a lower electronic state, with the spin free and the atoms held. The structures, the band edges, any change in a larger supercell and any hydrogen-like estimate are taken from the first calculation, so those aren't checked.", "formation_energy_from_the_elements_in_mid_gap": {"VASP_eV": -1.79, "dft_eV": -1.75, "difference_as_percent": 2.3}, "search_by_charge": {"+1": "It found no state more than 0.05 eV lower."}}}, "HSE06": {"method": {"name": "HSE06 supercell at one k-point, with the atoms relaxed from where r²SCAN left them after a search in PBEsol, and corrected for its size, with r²SCAN's changes of energy in a larger supercell of 140 atoms", "program": "Our DFT code, after the semilocal runs in VASP 6.6.1, with our own scripts for the search, the relaxations and the size correction", "known_error": "As it's run here, 19 levels of single donors were 0.10 eV from measured ones on average, or 32% of their mean depth. It gave no value for 1 more, which may be the harder ones. The tests of the method as it's run here weren't blind: the calculation, and our rules for which values count, were refined after results on those cases had been seen, though nothing was fitted to them. With an earlier build of VASP, no larger supercell and the atoms held, a blind test missed our pass mark on 20 donors, whose depths were 0.13 eV from measured ones on average (59% of the mean depth)."}, "values": {"host_band_gap_eV": 3.21, "stable_charges": [1, 0], "further_charges_may_be_stable": true, "transition_levels": [{"charges": "+1/0", "rests_on": "a hydrogen-like model with r²SCAN's band mass", "above_valence_band_eV": 3.19, "below_conduction_band_eV": 0.03, "kind": "shallow donor"}]}}, "DD-RSH-CAM": {"method": {"name": "DD-RSH-CAM supercell at one k-point, with the atoms relaxed from where r²SCAN left them after a search in PBEsol, and corrected for its size, with r²SCAN's changes of energy in a larger supercell of 140 atoms", "program": "Our DFT code, after the semilocal runs in VASP 6.6.1, with our own scripts for the search, the relaxations and the size correction", "known_error": "As it's run here, 20 levels of single donors were 0.15 eV from measured ones on average, or 50% of their mean depth, and mostly too deep. The tests of the method as it's run here weren't blind: the calculation, and our rules for which values count, were refined after results on those cases had been seen, though nothing was fitted to them. With an earlier build of VASP, no larger supercell and the atoms held, a blind test missed our pass mark on 17 donors, whose depths were 0.19 eV from measured ones on average (79% of the mean depth)."}, "values": {"host_band_gap_eV": 3.63, "stable_charges": [1, 0], "further_charges_may_be_stable": true, "transition_levels": [{"charges": "+1/0", "rests_on": "a hydrogen-like model with r²SCAN's band mass", "above_valence_band_eV": 3.61, "below_conduction_band_eV": 0.03, "kind": "shallow donor"}]}}}, "agreement": "The functionals r²SCAN, HSE06 and DD-RSH-CAM agree that this defect can turn positive (a donor level), and that it is stable at a charge of +1 and 0. A level counts here however deep it is, and needn't dope the crystal. Further charges may be stable in each. The one level that can be compared is (+1/0): r²SCAN, HSE06 and DD-RSH-CAM make it shallow by the same hydrogen-like model, and differ by under 1% of the gap. These results aren't independent: the hybrids start from r²SCAN's structures and spins, or from each other's, and try no other charge, and r²SCAN takes HSE06's band edges.", "formation_energy_from_the_elements_in_mid_gap": {"about": "The guest comes from its element at 0 K, and any atom that it replaces returns to its own, so no compound limits their chemical potentials. The Fermi level is in the middle of HSE06's gap, and each method has its own lowest charge there. The elements have r²SCAN's structures and magnetic orders in each method, but for weak moments and moves worth under 0.05 eV, and any change that r²SCAN found in a larger supercell is added in each. Unless it's noted otherwise, the r²SCAN and rev-vdW-DF2 values are VASP's, shifted by our DFT code's difference from it on single points in r²SCAN. The HSE06 value comes from the same code and supercells as its levels, with no dispersion forces. The rev-vdW-DF2 value comes from single points in VASP on r²SCAN's structures and spins, at each charge within 0.5 eV of the lowest in r²SCAN. HSE06's and rev-vdW-DF2's formation energies haven't been checked against measurements.", "r²SCAN": {"program": "VASP, shifted towards our DFT code", "charge": 1, "energy_eV": -1.75}, "HSE06": {"program": "our DFT code", "charge": 1, "energy_eV": -1.78, "by_charge_with_fermi_level_at_valence_band_top_eV": {"+1": -3.39}}, "rev-vdW-DF2": {"program": "VASP, shifted towards our DFT code", "charge": 1, "energy_eV": -1.77}, "agreement": {"on_the_sign": "they agree", "spread_eV": 0.03, "spread_as_percent_of_the_mean_size": 2}}, "explaining_quantities": {"about": "These are for the first supercell, and the charges that came out stable, except those whose energy is only an estimate. Each functional relaxes from the last one's structure, and stops once it's predicted to gain under 8 meV more (16 in r²SCAN, after its first step), so distances may be a few hundredths of an Å off its own minimum, or still the last one's. One k-point can split bonds that should be equal, by as much as 6% for a soft centre in a narrow gap, and so a splitting of that size doesn't show a real distortion. A guest's move off its site may be false too. Orbitals are Kohn–Sham ones at the supercell's one k-point, which misses the band edges, and count from that functional's own valence-band top with no correction for the cell's charge, so they aren't transition levels. The nearest atoms needn't all be bonded.", "host_band_edges_on_r²SCAN's_structure_with_the_mean_potentials_aligned": {"r²SCAN": {"valence_band_top_eV": 0.0, "conduction_band_bottom_eV": 2.33}, "HSE06": {"valence_band_top_eV": -0.56, "conduction_band_bottom_eV": 2.65}}, "host_static_permittivity_in_r²SCAN_principal_values": [9.6, 9.6, 10.6], "r²SCAN": {"moments_and_shares": "within VASP's atomic spheres", "nearest_atoms_of_the_replaced_atom_Å": {"N": [1.95, 1.95, 1.95, 1.95]}, "by_charge": {"+1": {"no_atom_moved_in_this_functional": true, "nearest_atoms_Å": {"N": [1.78, 1.78, 1.78, 1.78]}, "guest_off_its_site_Å": 0.01, "largest_move_of_a_host_atom_Å": 0.17, "the_cell's_moment_μB": 0, "highest_filled_orbital": {"eV": -0.22, "percent_on_the_guest": 0}, "lowest_empty_orbital": {"eV": 3.24, "percent_on_the_guest": 1}}}}, "HSE06": {"moments_and_shares": "Hirshfeld's and Voronoi's, in our DFT code", "nearest_atoms_of_the_replaced_atom_Å": {"N": [1.95, 1.95, 1.95, 1.95]}, "by_charge": {"+1": {"nearest_atoms_Å": {"N": [1.79, 1.79, 1.79, 1.79]}, "guest_off_its_site_Å": 0.0, "largest_move_of_a_host_atom_Å": 0.17, "the_cell's_moment_μB": 0, "highest_filled_orbital": {"eV": -0.26, "percent_on_the_guest": 0}, "lowest_empty_orbital": {"eV": 4.15, "percent_on_the_guest": 1}}}}, "DD-RSH-CAM": {"moments_and_shares": "Hirshfeld's and Voronoi's, in our DFT code", "nearest_atoms_of_the_replaced_atom_Å": {"N": [1.95, 1.95, 1.95, 1.95]}, "by_charge": {"+1": {"nearest_atoms_Å": {"N": [1.78, 1.78, 1.78, 1.78]}, "guest_off_its_site_Å": 0.0, "largest_move_of_a_host_atom_Å": 0.17, "the_cell's_moment_μB": 0, "highest_filled_orbital": {"eV": -0.27, "percent_on_the_guest": 0}, "lowest_empty_orbital": {"eV": 4.68, "percent_on_the_guest": 1}}}}}, "structure": {"host": {"relaxed_in": "r²SCAN", "relaxed_by": "our DFT code", "cell": {"a": 3.184, "c": 5.184}, "sites": [["Ga", "2b", "1/3", "2/3", 0], ["N", "2b", "1/3", "2/3", 0.3768]], "starting_structure": "a calculated one from the Materials Project"}, "defect_in_r²SCAN": {"supercell_vectors_Å": [[9.552, 0.0, 0.0], [4.776, 8.272, 0.0], [0.0, 0.0, 10.369]], "the_16_nearest_atoms_from_the_guest_by_charge_Å": {"+1": [["N", 0.0, 0.0, 1.78], ["N", -1.45, -0.84, -0.59], ["N", 0.01, 1.68, -0.58], ["N", 1.46, -0.84, -0.58], ["Ga", 0.0, 1.84, 2.57], ["Ga", 1.59, -0.92, 2.56], ["Ga", -1.59, -0.93, 2.56], ["Ga", 0.0, 1.81, -2.59], ["Ga", 1.58, -0.91, -2.59], ["Ga", -1.58, -0.91, -2.59], ["Ga", -3.17, 0.02, 0.0], ["Ga", -1.57, -2.76, 0.0], ["Ga", -1.59, 2.75, 0.0], ["Ga", 1.61, 2.75, 0.0], ["Ga", 1.58, -2.76, 0.0], ["Ga", 3.18, 0.01, 0.0]]}}}, "notes": {"on all the methods": ["Charges from +1 to −1 were calculated, in a supercell of 72 atoms whose images lie 9.6 Å apart. There, at one mean-value k-point, away from Γ, VASP relaxed 15 defect structures with PBEsol, and then, with r²SCAN, the best at each charge that the defect held. A relaxation stops, often at its first step in the second functional, once it is predicted to gain under 4 meV more in the first or 8 meV in the second (16 after its first step), and that gain is counted. One that runs out of steps may have up to 50 meV left. The size correction (after Kumagai and Oba) uses a static permittivity of 9.6 to 10.6 by axis. Of the structures in PBEsol, 4 began from random distortions, at a charge of +1. Where PBEsol left other forms near the best there, the lowest few were relaxed in r²SCAN too. That stage found no clearly lower state that is counted.", "At a charge of −1 the extra electrons spread widely from each of the search's usual starting structures that settled in PBEsol, whose conduction band lies too low. So three distorted starting structures were relaxed again at a k-point where that band lies 1.28 eV higher. The lowest structure that kept those electrons localised was relaxed in r²SCAN at the usual k-point, but gave no such state there. A DX centre isn't ruled out.", "Only the nearest neighbours are listed, so longer bonds may be left out.", "Every value leaves out spin–orbit coupling, which in r²SCAN hardly changes the host's gap.", "The host was relaxed with its symmetry kept. On a coarser k-mesh that both codes took, VASP's gap with the supercell's PAW files differs from our DFT code's in HSE06 by −0.009 eV (−0.3%), and in DD-RSH-CAM by −0.003 eV (−0.1%).", "DD-RSH-CAM's share of exact exchange comes from the electronic permittivity in r²SCAN, and wasn't made self-consistent. Fitted to the screening in the random-phase approximation on r²SCAN's bands, its inverse range is 1.44 Å⁻¹.", "The search can still miss a lower structure. In 91 settled defects of a random sample, twelve further random starting structures at each charge that they held lowered the least energy at some Fermi level by over 0.1 eV in 11, in r²SCAN's first supercell. The median of those falls was 0.4 eV (17% of the gap), and the largest 1.9 eV. Counting unstable charges too, 27 of 424 states fell by over 0.1 eV. This record's values include no such further random structures.", "To scale any error here, 0.1 eV is 3.1% of this crystal's gap in HSE06. The tests and other runs of ours that the methods' notes cite mostly used earlier builds of the programs."], "on r²SCAN": ["Aligned by the mean electrostatic potential, HSE06's valence-band top lies 0.56 eV below r²SCAN's, and its conduction-band bottom 0.32 eV above r²SCAN's, whose gap is 2.33 eV with the supercell's settings. Unless it is said below, a deep level stays put while those edges move, so its depth changes by that edge's shift.", "With r²SCAN, VASP also relaxed the states that are stable or nearly so in a larger supercell, of 140 atoms whose images lie 12.2 Å apart, and corrected them likewise. That changed their energies by −0.06 eV at +1. The results include those changes, while the structures are the first cell's. Any other charge takes the change of the nearest one that was repeated. Counting from the valence-band top, the first cell alone gave (+1/0) shallow, about 0.026 eV from the conduction-band bottom by a hydrogen-like model.", "The level (+1/0) is shallow: no deeper state of its electron was found by a search that began in PBEsol, and a hydrogen-like model with a calculated band mass of 0.19 free-electron masses binds it by roughly 0.026 eV.", "At a charge of +1, it has 4 N at 1.78 Å, where Ga had 4 N at 1.95 Å.", "N₂ is taken as no richer than at 1000 K and 1 bar, and all else is at 0 K. With the Fermi level less than 2.11 eV above the valence-band top its energy is below zero, so it would form until it had pushed the Fermi level back.", "HSE06 often makes so wide a gap too narrow, by a few tenths of an eV or, in the widest, by over 2 eV, so levels may lie further from one edge or both than is given, and one just inside the true gap may be missed. The edges' error also passes into the formation energies of charged states, and of those with a shallow or localised carrier.", "The chemical potentials rest on energies at 0 K in r²SCAN, by our DFT code, of the elements, the host and any competing phases, each relaxed within its symmetry and searched for lower magnetic states in small cells. Those phases were picked from lists of known and predicted crystals by earlier calculations and learned potentials' estimates, so one may have been missed. Unmeasured cells that seem to be only the host with a little of the guest weren't counted."], "on HSE06": ["Our DFT code then relaxed the perfect cell and two of the defect's structures in HSE06, on the same lattice. The perfect cell's atoms hardly moved. The valence-band top and the gap of 3.21 eV are HSE06's by our DFT code for the crystal's own cell, whose atoms were relaxed likewise, but on a k-mesh and with its symmetry kept. That hardly changed the gap.", "At each structure's end our DFT code searched for a lower electronic state, with the net spin free. The atoms were held in that search, so it can miss a state that is lower only once they have moved. For the states that count it found none more than 0.03 eV lower.", "With r²SCAN, VASP also relaxed the states that are stable or nearly so in a larger supercell, of 140 atoms whose images lie 12.2 Å apart, and corrected them likewise. That changed their energies by −0.06 eV at +1. HSE06 wasn't run in that cell, and its energies at those charges are given the same changes. Any other charge takes the change of the nearest one that was repeated.", "As the Fermi level rises through the gap, the defect's charge goes from +1 to 0. (+1/0) is shallow: no deeper state of its electron was found, and a hydrogen-like model with a calculated band mass of 0.19 free-electron masses binds it by roughly 0.026 eV. No negative state was found to be stable in the gap.", "Counting from the valence-band top, the study from r²SCAN's energies, in the same gap, has (+1/0) shallow, about 0.026 eV from the conduction-band bottom by a hydrogen-like model.", "At a charge of +1, it has 4 N at 1.79 Å, where Ga had 4 N at 1.95 Å.", "In HSE06 some of the charge is in a band at a charge of 0, so that state is left out.", "The defect's own relaxation in HSE06 gained 0.01 eV at +1.", "These further numbers aren't settled. A state at a charge of 0 isn't counted, since some of the charge is in a band. If it is counted, then by HSE06's own states, at +1 and 0, (+1/0) lies 0.64 eV inside the conduction band. The energy of so spread an electron depends on the cell. At its one k-point, the perfect crystal's lowest empty level lies 1.03 eV above the conduction-band bottom, and the electron gains up to 0.16 eV by exchange with itself.", "A shallow level's depth isn't the hybrid's own, since the model takes the mass and permittivity that the study in r²SCAN used. HSE06 often makes so wide a gap too narrow, by a few tenths of an eV or, in the widest, by over 2 eV, so levels may lie further from one edge or both than is given, and one just inside the true gap may be missed."], "on DD-RSH-CAM": ["Our DFT code then relaxed the perfect cell and two of the defect's structures in DD-RSH-CAM, on the same lattice. The perfect cell's atoms hardly moved. The valence-band top and the gap of 3.63 eV are DD-RSH-CAM's by our DFT code for the crystal's own cell, whose atoms were relaxed likewise, but on a k-mesh and with its symmetry kept. That hardly changed the gap. DD-RSH-CAM's share of exact exchange falls from 100% at short range to 18% at long range, which is the inverse of the crystal's electronic permittivity, and is half way between at 0.3 Å.", "At each structure's end our DFT code searched for a lower electronic state, with the net spin free. The atoms were held in that search, so it can miss a state that is lower only once they have moved. For the states that count it found none more than 0.03 eV lower.", "With r²SCAN, VASP also relaxed the states that are stable or nearly so in a larger supercell, of 140 atoms whose images lie 12.2 Å apart, and corrected them likewise. That changed their energies by −0.06 eV at +1. DD-RSH-CAM wasn't run in that cell, and its energies at those charges are given the same changes. Any other charge takes the change of the nearest one that was repeated.", "As the Fermi level rises through the gap, the defect's charge goes from +1 to 0. (+1/0) is shallow: no deeper state of its electron was found, and a hydrogen-like model with a calculated band mass of 0.19 free-electron masses binds it by roughly 0.026 eV. No negative state was found to be stable in the gap.", "Counting from the valence-band top, the study from r²SCAN's energies, in HSE06's gap of 3.2 eV, has (+1/0) shallow, about 0.026 eV from the conduction-band bottom by a hydrogen-like model.", "At a charge of +1, it has 4 N at 1.78 Å, where Ga had 4 N at 1.95 Å.", "In DD-RSH-CAM some of the charge is in a band at a charge of 0, so that state is left out.", "The defect's own relaxation in DD-RSH-CAM gained 0.01 eV at +1.", "These further numbers aren't settled. A state at a charge of 0 isn't counted, since some of the charge is in a band. If it is counted, then by DD-RSH-CAM's own states, at +1 and 0, (+1/0) lies 0.52 eV inside the conduction band. The energy of so spread an electron depends on the cell. At its one k-point, the perfect crystal's lowest empty level lies 1.14 eV above the conduction-band bottom, and the electron gains up to 0.35 eV by exchange with itself.", "A shallow level's depth isn't the hybrid's own, since the model takes the mass and permittivity that the study in r²SCAN used."]}, "run_times": ["HSE06 single point, with a search for lower states, in our DFT code (72 atoms): 183 s on 8 vCPUs (AMD EPYC).", "HSE06 relaxation, with a search for lower states, in our DFT code (72 atoms): 93 s on 8 vCPUs (AMD EPYC).", "HSE06 band edges of the host in our DFT code (4 atoms): 6 s on 16 vCPUs (AMD EPYC).", "HSE06 relaxation of the host's own cell in our DFT code (4 atoms): 14 s on 8 vCPUs (Intel Xeon).", "HSE06 band edges of the host in our DFT code (4 atoms): 13 s on 8 vCPUs (AMD EPYC).", "HSE06 relaxation, with a search for lower states, in our DFT code, 2 runs (72 atoms): 14 to 17 s each on one H200.", "DD-RSH-CAM single point, with a search for lower states, in our DFT code (72 atoms): 326 s on 8 vCPUs (AMD EPYC).", "DD-RSH-CAM relaxation, with a search for lower states, in our DFT code (72 atoms): 157 s on 8 vCPUs (AMD EPYC).", "DD-RSH-CAM band edges of the host in our DFT code (4 atoms): 7 s on 16 vCPUs (AMD EPYC).", "DD-RSH-CAM relaxation of the host's own cell in our DFT code (4 atoms): 15 s on 8 vCPUs (AMD EPYC).", "DD-RSH-CAM band edges of the host in our DFT code (4 atoms): 21 s on 8 vCPUs (Intel Xeon).", "DD-RSH-CAM relaxation, with a search for lower states, in our DFT code, 2 runs (72 atoms): 25 to 34 s each on one H200.", "HSE06 single point of a reference in our DFT code, 2 runs (2 to 4 atoms): 13 to 38 s each on 8 vCPUs (AMD EPYC).", "r²SCAN single point, with a search for lower states, in our DFT code, 2 runs (72 atoms): 27 to 39 s each on 8 vCPUs (AMD EPYC).", "r²SCAN single point of a reference in our DFT code, 2 runs (2 to 4 atoms): 3 to 4 s each on 8 vCPUs (AMD EPYC)."]}